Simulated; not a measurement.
{"formula": "TlPa2Cl8", "space_group": "P-1", "property": "orbital make-up of the electronic states", "method": {"name": "r²SCAN+rVV10, with Löwdin's projections of the states", "program": "our DFT code", "known_error": "In our tests on 61 crystals, our DFT code and VASP agreed within 0.05 eV on a centre and 1 point on a share nine times in ten, but another choice of orbitals often changes a share by 10 to 60% of itself, and typically moves a centre by 0.1 eV, or by 0.3 for an early metal's d and 0.7 for a metal's p."}, "notes": ["Our DFT code projects the states on free atoms' orbitals, made orthogonal by Löwdin's method, and our own script averages over energy, so counts and shares are approximate.", "A shell's centre is the mean energy of the middle 80% of its filled states, over all its element's atoms, and its marks are the means around their 10% and 90% points. Its count includes its share of the bonds, so a formally empty shell has one too.", "Energies are from the Fermi level, and states are counted down to −12 eV, or −17 for Tl 6s, Tl 6p, Pa 6d and Cl 3p. A shell may have gaps between its marks, so its centre is a mean and needn't be a level. Weight in a distant band can pull a mark far out, and the centre too.", "In reality the 5f states of Pa are much changed by spin–orbit coupling and by correlation, which are left out, so their figures are only a rough guide.", "Densities of states are of both spins, and are converged to about 5%, except beside narrow peaks and in dips. Those at the Fermi level are averaged over about 0.1 eV, so beside a steep edge they take in its tail.", "The rest of the states lies in shells that aren't named, such as most elements' outer s, or in no orbital, as between the atoms. Most metals' empty p shells aren't projected on, so their neighbours' counts and shares take in part of that weight.", "The d shell of Pa is wide enough to take in part of the neighbours' states, so its weight in the filled states and at the Fermi level can be too high.", "These states are calculated without spin–orbit coupling, which would split Tl 6p.", "The remaining notes are on the crystal's structure and ground state.", "Few compounds of Pa have been made, so a missing competing phase is likelier than usual.", "A partly filled 5f shell has several states in r²SCAN, and a calculation can end in one that is up to 0.1 eV per atom above the lowest, with another gap and another ranking of the magnetic orders. An order of the 5f electrons can distort a crystal far more here than it really does: in our tests it strained a cubic one by 3.5%.", "r²SCAN+rVV10 can give a metal moments that are too large, or that the real one lacks, and can choose the wrong order."], "caution": "The crystal's structure or ground state is in some doubt; see the notes after the results.", "values": {"filled_shells": {"Tl 6s": {"electrons_per_atom": 2.0, "centre_eV": -5.84, "lower_mark_eV": -7.4, "upper_mark_eV": -3.7}, "Tl 6p": {"electrons_per_atom": 0.6, "centre_eV": null, "lower_mark_eV": null, "upper_mark_eV": -4.4}, "Pa 6d": {"electrons_per_atom": 1.6, "centre_eV": null, "lower_mark_eV": null, "upper_mark_eV": -4.6}, "Pa 5f": {"electrons_per_atom": 1.9, "centre_eV": -1.21, "lower_mark_eV": -5.2, "upper_mark_eV": -0.1}, "Cl 3p": {"electrons_per_atom": 5.3, "centre_eV": -5.1, "lower_mark_eV": -6.5, "upper_mark_eV": -3.9}}, "states_at_the_fermi_level_per_eV_per_atom": 0.35, "mean_states_per_eV_per_atom_in_ranges_from_the_fermi_level": {"−1.5 to 0 eV": 0.18, "−0.3 to 0 eV": 0.31, "0 to 0.3 eV": 0.3, "0 to 1.5 eV": 1.03}, "shares_at_the_fermi_level_percent": {"Pa 5f": 93, "Cl 3p": 3, "Pa 6d": 2, "the rest": 1}, "states_at_the_fermi_level_per_eV_per_atom_of_its_element": {"Tl 6s": 0.0, "Tl 6p": 0.019, "Pa 6d": 0.043, "Pa 5f": 1.81, "Cl 3p": 0.016}}, "structure": {"cell": {"a": 5.468, "b": 7.193, "c": 7.939, "alpha": 111.03, "beta": 93.81, "gamma": 97.17}, "sites": [["Tl", "1a", 0, 0, 0], ["Pa", "2i", 0.4951, 0.3283, 0.6884], ["Cl", "2i", 0.009, 0.6983, 0.2203], ["Cl", "2i", 0.2178, 0.3746, 0.4046], ["Cl", "2i", 0.3462, 0.9282, 0.6397], ["Cl", "2i", 0.4692, 0.706, 0.9572]], "relaxed_in": "r²SCAN+rVV10", "starting_structure": "a calculated one from the Alexandria database"}, "ground_state": {"method": "r²SCAN+rVV10", "program": "our DFT code", "energy_above_hull_meV_per_atom": 0, "magnetic_order": "ferromagnetic", "kind_of_order_is_decided_in_this_method": false}, "notes_on_the_results": {"notes": ["Part of Tl 6p lies far down, among the s bands, which pull its lower mark down to −12.5 eV, and can pull its centre too, which comes out at −5.87 eV, so neither is given as a value.", "Part of Pa 6d lies far down, among the s bands, which pull its lower mark down to −9.8 eV, and can pull its centre too, which comes out at −6.01 eV, so neither is given as a value.", "Within 1.5 eV of the Fermi level the density of states, per eV and atom and averaged over about 0.1 eV, is highest (2.89) at +1.45 eV. Unaveraged, it is under 0.002, as in a gap or a very light band, from about −3.48 to −0.53 eV.", "The remaining notes are on the crystal's structure and ground state.", "The crystal's relaxation began in space group C2/m with 11 atoms in the primitive cell, and didn't keep that symmetry.", "The ground state's moments on protactinium are the spins alone, without the orbital moments that spin–orbit coupling brings. The real moments on protactinium, and their order, may be quite different, or they may vanish.", "The magnetic order is undecided, since the lowest states are too close to rank with confidence.", "r²SCAN puts the filled 5f levels of protactinium too high and the empty ones too low, which can close a gap, and then makes its magnetic order unreliable. Such salts are usually insulators, so the real crystal may well have a gap."]}, "run_times": {"this_property": ["Our DFT code, r²SCAN+rVV10 single point with density of states (22 atoms, 105 k-points, 540-point k-mesh for the density of states, spin-polarised): 10 min on 16 vCPUs (Intel Xeon)."]}}